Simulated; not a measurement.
{"material": "amorphous Sn₇₃Al₂₇ oxide", "nominal_atomic_percent": {"Al": 9.42, "O": 65.1, "Sn": 25.48}, "how_its_cells_were_made": "The learned potential PET-MAD-S 1.6 cooled 6 melts of about 102 atoms (starting temperature 3400 to 3900 K) at 75 to 86 K/ps, with its pressure corrected to DFT's, to 45% of their starting temperature, and then to 300 K in a few ps. VASP, in r²SCAN+rVV10 without spin, then relaxed each glass's atoms and volume at 0 K. Springs kept the hot anions from pairing. So fast a quench leaves more disorder than a real glass has, and the composition may really crystallise or unmix.", "cell": "Number 6 of 6. One cell's values scatter about the glass's.", "atoms_in_the_cell": {"Al": 10, "O": 67, "Sn": 26}, "structure": {"method": "A learned potential's quench, last relaxed in r²SCAN+rVV10 by our DFT code.", "cubic_cell_side_angstrom": 10.776, "positions_angstrom": {"Al": [[10.76, 0.01, 4.87], [3.86, 10.52, 1.99], [7.88, 1.03, 4.63], [6.49, 0.7, 9.41], [9.07, 9.41, 2.5], [8.09, 6.7, 2.64], [2.04, 5.0, 3.87], [10.52, 3.04, 5.55], [2.86, 9.53, 4.78], [0.04, 6.73, 2.13]], "O": [[8.81, 5.53, 3.87], [5.49, 4.45, 4.27], [9.68, 3.01, 1.87], [10.57, 1.14, 9.89], [3.27, 6.12, 2.92], [7.84, 10.5, 3.37], [9.13, 0.04, 5.62], [2.45, 5.12, 7.98], [1.2, 5.77, 1.04], [9.98, 9.76, 0.89], [7.85, 0.09, 8.39], [7.82, 0.93, 0.01], [4.73, 3.24, 7.21], [1.98, 3.48, 10.28], [5.27, 7.07, 6.25], [9.32, 6.41, 1.19], [2.13, 3.65, 2.71], [6.56, 9.71, 5.66], [3.64, 2.37, 4.9], [0.61, 7.09, 6.42], [6.57, 7.16, 3.9], [6.18, 1.55, 4.98], [8.75, 2.62, 4.8], [4.57, 8.42, 8.95], [7.54, 2.8, 8.21], [4.83, 7.18, 1.03], [6.93, 2.58, 2.78], [8.58, 7.6, 6.02], [5.64, 5.71, 8.26], [2.93, 1.22, 9.88], [4.61, 3.89, 1.67], [5.36, 9.69, 2.12], [7.57, 8.4, 1.95], [2.99, 9.59, 0.7], [1.27, 3.92, 5.18], [8.18, 8.79, 10.12], [7.23, 4.04, 10.63], [5.18, 0.22, 7.98], [2.71, 6.77, 9.96], [8.4, 5.77, 8.45], [10.38, 2.37, 7.21], [1.41, 1.15, 1.37], [7.31, 4.71, 6.22], [6.89, 6.73, 10.53], [10.01, 9.4, 8.04], [6.89, 8.35, 7.84], [0.01, 6.97, 9.43], [4.22, 1.44, 1.86], [10.58, 4.0, 9.2], [3.04, 8.05, 6.99], [2.61, 10.27, 3.21], [0.34, 1.69, 4.45], [7.05, 5.29, 2.25], [9.56, 7.79, 3.25], [4.52, 4.54, 10.09], [9.91, 4.68, 6.14], [3.9, 10.41, 5.9], [5.48, 2.11, 9.89], [0.61, 6.01, 3.67], [2.33, 2.09, 7.34], [5.54, 10.27, 10.39], [1.23, 9.76, 5.6], [1.79, 9.86, 8.78], [4.22, 8.43, 4.3], [10.51, 10.24, 3.24], [1.25, 8.08, 1.94], [3.22, 5.39, 5.26]], "Sn": [[2.83, 7.06, 1.2], [8.9, 6.89, 10.07], [3.58, 10.15, 9.56], [9.11, 3.93, 7.8], [7.1, 6.5, 7.02], [4.7, 1.41, 6.36], [6.29, 9.12, 3.74], [3.81, 6.6, 8.25], [1.19, 5.35, 9.81], [7.49, 4.14, 4.27], [1.07, 8.67, 7.42], [0.64, 2.44, 2.58], [5.07, 9.04, 6.97], [7.96, 2.63, 1.03], [8.3, 9.48, 6.92], [6.3, 8.57, 0.35], [9.32, 10.46, 9.81], [5.93, 3.77, 8.79], [3.76, 2.73, 0.18], [1.06, 10.04, 1.71], [2.83, 3.8, 6.43], [10.06, 6.47, 5.15], [4.86, 2.74, 3.32], [4.7, 6.41, 4.37], [1.07, 2.18, 8.88], [5.8, 5.3, 0.75]]}}, "density": {"method": "The volume that VASP's r²SCAN+rVV10 gave after the learned potential's quench.", "known_error": "It was 4% from the measured density (root mean square) in 45 oxide glasses and dense films.", "g_per_cm3": 5.88}, "thermal_conductivity": {"method": "Calculated by the harmonic theory of Allen and Feldman, in r²SCAN+rVV10 without spin, by our plane-wave PAW DFT code. That relaxed the cell's atoms again at its volume, to 0.003 eV/Å, and found its force constants by perturbation theory, at 500 eV and Γ. They were interpolated to 4×4×4 wavevectors, with the long-ranged forces of the Born charges. A mode's diffusivity sums its couplings to the others by the heat flux, and we gave that sum's delta function a Gaussian's standard deviation of 1.2 meV, which is four spacings of the lower half of the modes. The modes have Bose–Einstein statistics, and the structure is frozen at every temperature. Anharmonicity, the long free paths of sound waves, any electrons' heat and a film's interfaces are left out.", "known_error": "It usually reads low, and it failed its check on films. For about 55 bulk oxide glasses at room temperature, it gave a median 0.8 of the measured value, and 0.65 to 1.1 for eight in ten. About a quarter of those were measured as diffusivities, which we multiplied by our own heat capacities. For 19 oxide and nitride films the median was 0.8 too, but that range was 0.5 to 1.6, and it predicted the changes between one laboratory's films no better than assuming none. In–Zn and In–Ga–Zn oxides read 0.45 to 0.75, and no oxide of Hf or Zr could be checked. Other temperatures are nearly unchecked, and the cold values can be much lower still, as Si₃N₄'s was at 100 K.", "cautions": ["Some of these results are doubtful; see the notes after them."], "at_300_k_w_per_m_k": 0.878, "along_x_y_and_z_at_300_k_w_per_m_k": [0.971, 0.843, 0.818], "by_temperature_w_per_m_k": {"100 K": 0.437, "150 K": 0.603, "200 K": 0.725, "250 K": 0.813, "300 K": 0.878, "400 K": 0.959, "500 K": 1.0, "600 K": 1.03}, "notes_on_the_results": {"cautions": ["In this cell, some interpolated modes away from Γ are imaginary, and are left out."]}}, "dielectric_response": {"method": "Perturbation theory in r²SCAN+rVV10 by our DFT code, on a shifted 2×2×2 mesh, with the ions' part from the harmonic modes at Γ. One soft mode can dominate that part in a cell.", "known_error": "These weren't themselves checked against measurements. In 356 oxide cells both constants were a median 2% above those of a method in VASP, whose static constant erred by about 25% against measured oxides. That one was 1.6 to 1.8 times too high for five of nine films with much La or Zr, and only 0.4 to 0.6 of the four highest measured constants, those of Nb₂O₅, SrTa₂O₆, LaLuO₃ and a bismuth borate.", "electronic_dielectric_constant": 3.99, "static_dielectric_constant": 13.2, "mean_born_charges_e": {"Al": 2.98, "O": -2.02, "Sn": 4.07}}, "run_times": ["r²SCAN+rVV10 relaxation, perturbation theory with a field and Allen–Feldman sums in our DFT code (103 atoms): 504 s on 16 vCPUs (AMD EPYC)."]}